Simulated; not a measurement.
{"formula": "CaAg3In2", "space_group": "P6_3/mmc", "property": "relaxed structure and formation energy", "method": {"name": "r²SCAN", "program": "dft", "known_error": "On alloys and other crystals with few anions or none in our tests, it missed measured formation enthalpies by 0.05 eV per atom and volumes by 1.5% on average. Its competing phases and elements may have used any of our builds. Put on one zero, their energies agreed within 0.13 meV per atom in nine of ten, but about one magnetic run in fifty ended in another state."}, "notes": ["A learned potential took the relaxation's first steps, and DFT finished it. No distortion of lower symmetry was looked for, except any that an order of spins or orbitals brings, so the crystal may be unstable against one.", "The hull is built from a list of measured and predicted phases of these elements, in the same method. Most of those were relaxed by a learned potential and then loosely by DFT, which in a few left the potential's cell as it was.", "In our tests the cohesive energies of 22 transition metals missed by 0.4 eV per atom on average, and a compound carries its elements' errors in proportion.", "The states at the Fermi level are averaged over about 0.1 eV.", "A label such as Ag1 counts that element's sites, in the structure's order.", "The formation energy is relative to fcc Ca, fcc Ag and tetragonal In."], "values": {"formation_energy_eV_per_atom": -0.248, "energy_above_hull_meV_per_atom": 49, "cohesive_energy_eV_per_atom": 2.83, "band_gap_eV": 0.0, "states_at_fermi_level_per_eV_per_atom": 0.43, "unenhanced_sommerfeld_coefficient_mJ_per_K2_per_mol_of_atoms": 1.0, "density_g_per_cm3": 7.56, "volume_Å3_per_atom": 21.72, "magnetic_order": "none", "dimensions_of_bonding": 3, "is_polar": false, "nearest_neighbours_Å": {"Ag–In": 2.82, "Ca–Ag": 3.14}, "neighbours": {"Ca": "8 Ag (6 at 3.14 and 2 at 3.31 Å) and 6 In at 3.48 Å", "Ag1": "6 In at 3.00 Å, 6 Ag at 3.29 Å and 2 Ca at 3.31 Å", "Ag2": "4 In (3 at 2.82 and 1 at 2.98 Å), 4 Ag (1 at 3.01 and 3 at 3.29 Å) and 3 Ca at 3.14 Å", "In": "7 Ag (3 at 2.82, 1 at 2.98 and 3 at 3.00 Å) and 3 Ca at 3.48 Å"}, "shortest_distances_of_other_pairs_Å": {"In–In": 3.63}, "lowest_mixture_of_other_formulas": [{"formula": "CaIn2", "space_group": "P6_3/mmc", "share_of_atoms": 0.5, "formation_energy_eV_per_atom": -0.594, "structure_is_from": "the Materials Project"}, {"formula": "Ag", "share_of_atoms": 0.5}], "energy_above_that_mixture_meV_per_atom": 49}, "structure": {"cell": {"a": 4.771, "c": 13.222}, "sites": [["Ca", "2b", 0, 0, 0.25], ["Ag", "2a", 0, 0, 0], ["Ag", "4f", "1/3", "2/3", 0.1363], ["In", "4f", "1/3", "2/3", 0.5893]], "relaxed_in": "r²SCAN", "before_relaxation": {"source": "a calculated one from the Alexandria database", "space_group": "P6_3/mmc", "cell": {"a": 4.838, "c": 13.158}, "sites": [["Ca", "2b", 0, 0, 0.25], ["Ag", "2a", 0, 0, 0], ["Ag", "4f", "1/3", "2/3", 0.1351], ["In", "4f", "1/3", "2/3", 0.5955]]}}, "notes_on_the_results": {"notes": ["Another structure of this formula, one from Alexandria in space group C2/m, lies 15 meV per atom below the crystal. That structure has a formation energy of −0.262 eV per atom and 22.0 Å³ per atom, and is listed with 12 atoms in its primitive cell. On its own mesh of k-points, that structure's gap is zero in r²SCAN.", "No lower state came from starting with parallel spins."]}, "run_times": {"relaxation_and_ground_state": ["The learned potential PET-MAD, first guess at the structure, which DFT may not use (12 atoms): 12 s on 4 vCPUs (AMD EPYC).", "r²SCAN single point, 5 runs (12 atoms): from 16 s (192 k-points, light settings) to 48 s (192 k-points, spin-polarised, light settings) on 4 vCPUs (Intel Xeon), summing to 3.0 min.", "r²SCAN relaxation, 2 runs (12 atoms): 9 s (192 k-points, 5 steps) and 17 s (484 k-points, 4 steps) on 16 vCPUs (Intel Xeon).", "r²SCAN single point with band energies (12 atoms, 192 k-points, bands at 90 k-points): 6 s on 16 vCPUs (AMD EPYC).", "Together these used 22 vCPU-minutes."]}}